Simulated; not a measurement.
{"formula": "CuInAl", "space_group": "P4/nmm", "property": "Bader charges", "method": {"name": "r²SCAN, with Bader's analysis of the density", "program": "our DFT code", "known_error": "In our tests on over 100 crystals, our DFT code's and VASP's mean charges of an element differed by 0.01 e in the median, and by about 0.3 e at most, in perchlorates, where our DFT code's match a calculation with all the electrons."}, "notes": ["A Bader charge is not an oxidation state: in a salt it's usually smaller, and in an alloy it also counts how the atoms share the space.", "Our own script averages the atoms' charges, and gives any maximum of the density on a bond between two like atoms of a non-metal or metalloid to those atoms.", "Electrons between the atoms, as in an electride, count as an atom's unless the density has a maximum there."], "values": {"mean_charges_e": {"Cu": -1.61, "In": 0.17, "Al": 1.44}, "mean_basin_volumes_Å3": {"Cu": 22.1, "In": 21.5, "Al": 10.7}}, "structure": {"origin_choice": 2, "cell": {"a": 4.254, "c": 6.009}, "sites": [["Cu", "2c", 0.25, 0.25, 0.2794], ["In", "2a", 0.75, 0.25, 0], ["Al", "2b", 0.75, 0.25, 0.5]], "relaxed_in": "r²SCAN", "starting_structure": "a calculated one from the Open Quantum Materials Database"}, "ground_state": {"method": "r²SCAN", "program": "our DFT code", "energy_above_hull_meV_per_atom": 61, "magnetic_order": "none"}, "run_times": {"this_property": ["Our DFT code, r²SCAN single point with Bader charges (6 atoms, 768 k-points): 14 s on 4 vCPUs (AMD EPYC)."]}}